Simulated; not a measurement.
{"material": "amorphous As₄₇Se₅₃", "nominal_atomic_percent": {"As": 47.0, "Se": 53.0}, "how_its_cells_were_made": "A learned potential (a NEP) cooled 6 melts of about 100 atoms (starting temperature 1200 K) at 0.7 K/ps, under 0.3 GPa, and another, PET-MAD, annealed them. VASP, in r²SCAN+rVV10 without spin, then relaxed each glass's atoms and volume at 0 K. The melts were cooled under a load, which was chosen to bring six trial glasses near their measured densities. So fast a quench leaves more disorder than a real glass has, and the composition may really crystallise or unmix.", "cell": "Number 1 of 6. One cell's values scatter about the glass's.", "atoms_in_the_cell": {"As": 46, "Se": 52}, "structure": {"method": "A learned potential's quench, last relaxed in r²SCAN+rVV10 by our DFT code.", "cubic_cell_side_angstrom": 14.258, "positions_angstrom": {"As": [[12.5, 12.49, 10.01], [8.89, 12.38, 10.47], [2.18, 2.45, 9.92], [13.26, 2.58, 2.72], [9.64, 5.11, 8.8], [13.38, 10.41, 2.46], [1.7, 4.79, 10.61], [11.45, 5.85, 11.85], [6.02, 12.1, 5.58], [8.37, 11.71, 4.85], [8.49, 9.96, 1.94], [6.44, 3.89, 8.13], [0.32, 5.98, 2.7], [4.34, 8.25, 7.67], [7.99, 12.25, 1.17], [8.04, 6.14, 3.8], [5.61, 1.89, 1.82], [13.75, 2.18, 11.65], [0.46, 6.87, 7.77], [13.44, 7.66, 14.08], [14.16, 0.35, 7.59], [7.3, 2.73, 0.18], [10.12, 11.14, 0.47], [6.57, 1.59, 5.55], [4.44, 10.18, 11.28], [7.66, 13.04, 8.29], [2.94, 11.04, 3.64], [2.2, 8.94, 13.42], [6.96, 6.85, 0.32], [10.92, 0.35, 12.5], [11.44, 11.95, 2.38], [12.83, 13.09, 13.19], [3.56, 4.82, 2.51], [9.68, 3.11, 2.83], [3.12, 8.06, 2.6], [2.74, 13.75, 1.61], [4.7, 0.92, 12.24], [2.23, 6.32, 1.07], [12.95, 8.74, 5.3], [1.58, 10.08, 8.63], [5.78, 5.18, 6.16], [12.53, 2.47, 5.06], [9.47, 7.65, 6.46], [9.32, 4.83, 12.63], [3.08, 1.24, 6.41], [5.96, 11.71, 12.5]], "Se": [[9.45, 12.9, 6.65], [6.42, 11.05, 7.77], [10.65, 10.91, 9.88], [10.92, 9.58, 6.22], [10.48, 1.39, 4.31], [2.71, 9.68, 6.51], [8.24, 13.49, 3.22], [3.74, 5.97, 7.2], [13.69, 10.04, 0.09], [11.92, 2.41, 13.16], [5.0, 3.31, 4.77], [8.19, 2.89, 6.76], [2.13, 3.09, 7.61], [11.34, 0.35, 10.09], [10.23, 5.99, 4.87], [5.22, 0.85, 7.44], [4.48, 2.73, 10.62], [5.21, 13.28, 10.76], [7.66, 10.49, 11.28], [12.97, 12.52, 7.65], [2.11, 13.65, 7.65], [7.42, 6.04, 8.69], [2.96, 11.38, 1.23], [7.9, 6.74, 12.33], [12.56, 13.76, 1.26], [2.31, 10.99, 12.12], [11.7, 4.35, 2.22], [5.08, 6.73, 3.07], [13.01, 6.41, 6.03], [13.71, 8.97, 8.48], [0.97, 3.76, 3.48], [2.75, 8.15, 9.51], [9.18, 3.55, 10.61], [10.6, 6.99, 9.91], [0.47, 0.15, 12.61], [4.16, 3.45, 0.64], [13.92, 0.5, 5.19], [7.09, 1.2, 12.59], [11.23, 7.83, 13.18], [9.28, 1.6, 0.98], [8.99, 6.71, 1.64], [4.36, 8.13, 12.62], [12.11, 8.45, 3.01], [0.54, 7.76, 12.07], [1.53, 7.32, 4.3], [2.87, 13.43, 4.0], [0.76, 3.98, 12.67], [7.61, 8.2, 5.01], [5.05, 13.99, 0.95], [6.73, 9.28, 0.45], [5.27, 10.4, 4.06], [13.91, 5.21, 9.33]]}}, "density": {"method": "The volume that VASP's r²SCAN+rVV10 gave after the learned potential's quench.", "known_error": "It was about 4% under the measured density in 32 chalcogenide glasses and films.", "g_per_cm3": 4.33}, "thermal_conductivity": {"method": "Calculated by the harmonic theory of Allen and Feldman, in r²SCAN+rVV10 without spin, by our plane-wave PAW DFT code. That relaxed the cell's atoms again at its volume, to 0.003 eV/Å, and found its force constants by perturbation theory, at 300 eV and Γ. They were interpolated to 4×4×4 wavevectors, with the long-ranged forces of the Born charges. A mode's diffusivity sums its couplings to the others by the heat flux, and we gave that sum's delta function a Gaussian's standard deviation of 0.4 meV, which is four spacings of the lower half of the modes. The modes have Bose–Einstein statistics, and the structure is frozen at every temperature. Anharmonicity, the long free paths of sound waves, any electrons' heat and a film's interfaces are left out.", "known_error": "It usually reads low, and it failed its check on changes. For about 35 chalcogenide glasses and films at room temperature, it gave a median of about 0.75 of the measured value, and 0.6 to 1.15 for eight in ten. Most bulk selenides read about 0.7, as did Ge₂Sb₂Te₅, the best-measured film, while one laboratory's films and two Te-rich glasses mostly read high. It followed the changes among bulk Ge–Ga–Se glasses, but among like tellurides it did worse than assuming none. Other temperatures are unchecked, and many such glasses soften or crystallise below 600 K.", "at_300_k_w_per_m_k": 0.156, "along_x_y_and_z_at_300_k_w_per_m_k": [0.177, 0.134, 0.155], "by_temperature_w_per_m_k": {"100 K": 0.138, "150 K": 0.147, "200 K": 0.152, "250 K": 0.154, "300 K": 0.156, "400 K": 0.157, "500 K": 0.158, "600 K": 0.158}}, "dielectric_response": {"method": "Perturbation theory in r²SCAN+rVV10 by our DFT code, on one shifted k-point, with the ions' part from the harmonic modes at Γ. One soft mode can dominate that part in a cell.", "known_error": "These weren't checked against measurements, and defect levels in a quenched cell's gap can inflate them. In 99 chalcogenide cells the electronic constant was a median 6% above that of a method in VASP, and the static one 9%.", "electronic_dielectric_constant": 8.14, "static_dielectric_constant": 10.5, "mean_born_charges_e": {"As": 1.3, "Se": -1.15}}, "run_times": ["r²SCAN+rVV10 relaxation, perturbation theory with a field and Allen–Feldman sums in our DFT code (98 atoms): 1,111 s on 16 vCPUs (AMD EPYC)."]}